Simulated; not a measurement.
{"formula": "ZnInGa3", "space_group": "I4mm", "property": "electric field gradients and quadrupole couplings", "method": {"name": "r²SCAN", "program": "dft", "known_error": "In our tests on 74 crystals, 83 quadrupole couplings of various elements lay typically 10% from the measured ones, and within 25% four times in five, though small ones can be far off."}, "notes": ["The gradients are for atoms at rest. Vzz is the tensor's principal value of largest size. A coupling is the size of eQVzz/h, for the isotope's tabulated quadrupole moment Q (Stone, IAEA, INDC(NDS)-0833, 2021). A site's number counts its element's sites in the structure's order.", "Spin–orbit coupling is left out, which can move the gradients at and beside In. In our tests it moved some heavy elements' by next to nothing, and Bi's in Bi₂Se₃ by over half."], "caution": "Some of these results are doubtful; see the notes after them.", "structure": {"cell": {"a": 4.111, "c": 11.499}, "sites": [["Zn", "2a", 0, 0, 0], ["In", "2a", 0, 0, 0.4003], ["Ga", "2a", 0, 0, 0.7855], ["Ga", "4b", 0, 0.5, 0.141]], "relaxed_in": "r²SCAN", "starting_structure": "a calculated one from the Alexandria database"}, "values": {"sites": {"Zn": {"Vzz_1e21_V_per_m2": -4.03, "asymmetry": 0.02, "isotope": "67Zn", "quadrupole_coupling_size_MHz": 11.9, "highest_NQR_line_MHz": 3.57}, "In": {"Vzz_1e21_V_per_m2": 3.53, "asymmetry": 0.08, "isotope": "115In", "quadrupole_coupling_size_MHz": 65.9, "highest_NQR_line_MHz": 11.0}, "Ga1": {"Vzz_1e21_V_per_m2": -5.61, "asymmetry": 0.01, "Vzz_axis": "along c (towards a neighbouring Zn)", "isotope": "69Ga", "quadrupole_coupling_size_MHz": 23.2, "highest_NQR_line_MHz": 11.6}, "Ga2": {"Vzz_1e21_V_per_m2": -1.59, "asymmetry": 0.19, "Vzz_axis": "along c", "isotope": "69Ga", "quadrupole_coupling_size_MHz": 6.56, "highest_NQR_line_MHz": 3.3}}}, "ground_state": {"method": "r²SCAN", "program": "dft", "energy_above_hull_meV_per_atom": 50, "magnetic_order": "none"}, "notes_on_the_results": {"notes": ["By Löwdin's projections, Ga1's p orbital along the axis of Vzz holds 0.89 electrons, and the two across it 0.70 each on average; Ga2's p orbital along the axis of Vzz holds 0.77 electrons, and the two across it 0.67 each on average. These counts move charge from anions to cations, so they compare only between sites with like neighbours, and to about 0.03 electron. In our tests an imbalance of under 0.2 electron followed the gradient poorly.", "At Zn and In, a coarser mesh of k-points may change the gradient by up to a quarter, or by 0.04 × 10²¹ V/m² where it is small.", "The remaining notes are on the crystal's structure and ground state.", "The crystal's relaxation began in space group Cm with 5 atoms in the primitive cell, and ended within 0.03 Å of the higher symmetry of space group I4mm."]}, "run_times": {"this_property": ["r²SCAN single point with electric field gradients, 2 runs (5 atoms): 19 s (1,944 k-points) and 33 s (4,116 k-points) on 16 vCPUs (AMD EPYC).", "r²SCAN single point (5 atoms, 1,125 k-points): 58 s on 4 vCPUs (AMD EPYC).", "Together these used 18 vCPU-minutes."]}}